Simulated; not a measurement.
{"formula": "Ca2Sn", "space_group": "Fm-3m", "property": "infrared spectrum", "method": {"name": "r²SCAN, from the harmonic vibrations at Γ and the Born charges", "program": "dft", "known_error": "In our tests of r²SCAN on 200 measured infrared and Raman lines of 41 crystals, half of the frequencies were within 1.6% and nine in ten within 7%, soft ones worst, but no intensity was compared with a measurement."}, "notes": ["By symmetry, the optical modes are T2g, seen in Raman spectra alone; and T1u, seen in infrared spectra alone.", "The lines are at their harmonic, transverse frequencies. Stability away from Γ wasn't calculated. Intensities are areas, averaged over directions and for a mole of the formula as it's written. A relative one has the largest as 100, and is null where symmetry forbids the line. Only the main shares of the kinetic energy are given.", "The values leave out spin–orbit coupling.", "The remaining notes are on the crystal's structure and ground state.", "With spin–orbit coupling a gap in r²SCAN is usually too narrow, so it needn't be nearer the real one than the gap without."], "caution": "The crystal's structure or ground state is in some doubt; see the notes after the results.", "values": {"infrared_active_lines": 1, "strongest_line_cm-1": 148, "its_intensity_km_per_mol": 710, "total_intensity_km_per_mol": 710, "highest_polar_longitudinal_frequency_cm-1": 182, "lines": [{"frequency_cm-1": 148, "symmetry": "T1u", "relative_intensity": 100, "raman_active": false, "kinetic_energy": "Ca 60%, Sn 40%"}, {"frequency_cm-1": 177, "symmetry": "T2g", "relative_intensity": null, "raman_active": true, "kinetic_energy": "Ca 100%"}]}, "structure": {"cell": {"a": 7.544}, "sites": [["Ca", "8c", 0.25, 0.25, 0.25], ["Sn", "4a", 0, 0, 0]], "relaxed_in": "r²SCAN", "starting_structure": "a calculated one from the Alexandria database"}, "ground_state": {"method": "r²SCAN", "program": "dft", "energy_above_hull_meV_per_atom": 12, "magnetic_order": "none"}, "notes_on_the_results": {"notes": ["The Born charges, as means over directions and each element's atoms, are 1.70 for Ca and −3.41 for Sn. A flat surface's strongest phonon polariton, at which the permittivity is −1, lies at 180 cm⁻¹.", "The remaining notes are on the crystal's structure and ground state.", "The crystal lies 12 meV per atom above another structure of this formula, one from the Materials Project in space group Pnma.", "At its size, the gap in r²SCAN is typically 20 to 40% too narrow, by our tests, and can be under half the real one."]}, "run_times": {"this_property": ["r²SCAN DFPT Γ-point phonons, permittivity and Born charges with their ground state (3 atoms, 6×6×6 k-mesh, further k-points of its own for the field's response): 33 s on 4 vCPUs (Intel Xeon)."]}}